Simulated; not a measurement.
{"formula": "Hf2ZrFeCu2Al3", "space_group": "Amm2", "property": "magnetic moments under pressure", "method": {"name": "r²SCAN, from cells of slightly less and more volume with the shape and atoms relaxed, at 0 K", "program": "dft", "known_error": "In our tests of r²SCAN on three strongly magnetic metals, the net moment's fall with pressure was within 12% of the measured one in two of them, but three times too small in YFe₂, and in 29 crystals whose d ln m/d ln V was 1 or more, another meta-GGA found no magnetic order in half, and typically differed by a factor of two in the rest."}, "notes": ["The values leave out spin–orbit coupling.", "The remaining notes are on the crystal's structure and ground state.", "r²SCAN puts the magnetic metals Cr, Fe and Co too low in energy beside many of their compounds, so one that has been made can seem unstable, most of all where that element is among its competing phases.", "r²SCAN can give a metal moments that are too large, or that the real one lacks, and can choose the wrong order."], "caution": "The crystal's structure or ground state is in some doubt; see the notes after the results.", "values": {"log_moment_slope_with_log_volume": 3.57, "hydrostatic_bulk_modulus_GPa": 132}, "structure": {"cell": {"a": 4.071, "b": 11.175, "c": 6.39}, "sites": [["Hf", "4d", 0, 0.206, 0], ["Zr", "2a", 0, 0, 0.3818], ["Fe", "2a", 0, 0, 0.8002], ["Cu", "4e", 0.5, 0.1687, 0.294], ["Al", "2b", 0.5, 0, 0.038], ["Al", "4e", 0.5, 0.1207, 0.6737]], "relaxed_in": "r²SCAN", "starting_structure": "a calculated one from the Open Quantum Materials Database"}, "ground_state": {"method": "r²SCAN", "program": "dft", "energy_above_hull_meV_per_atom": 60, "magnetic_order": "antiferromagnetic"}, "notes_on_the_results": {"notes": ["With 2% less and more volume (steps of 0.02 in ln V), and the shape and atoms relaxed, in the same magnetic order, the pressure changes by +2.76 and −2.54 GPa, which is a bulk modulus of 132 GPa. Each 1% of volume changes a by 0.32%, b by 0.34% and c by 0.34%.", "The integral of the spin density's size, which is 0.30 μB per atom, changes by −7.39% when squeezed and by +6.88% when stretched, so d ln m/d ln V is 3.57.", "The remaining notes are on the crystal's structure and ground state.", "A non-collinear magnetic order, of which none was calculated, is likely to be lower."]}, "run_times": {"this_property": ["r²SCAN relaxation in a fixed cell, 7 runs (18 atoms, 336 k-points, spin-polarised): from 2.1 min (3 steps) to 8.7 min (4 steps) on 16 vCPUs, summing to 33 min."]}}